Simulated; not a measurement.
{"material": "amorphous P₀.₇Al₀.₃O₁.₈₉N₀.₂₁ on GaN", "family": "amorphous insulators on GaN and silicon carbide", "design": {"channel": "GaN", "host": "P", "guest": "Al", "share": 0.3, "nitrogen": 0.1}, "what": "one periodic stack of amorphous P₀.₇Al₀.₃O₁.₈₉N₀.₂₁ and GaN(0001), with two interfaces", "formula": "Al12Ga120H18N129O81P27", "method": "Quenched from the melt with the learned potential PET-MAD, and partly relaxed in r²SCAN with the channel's inner planes held. The barriers use this stack's line-up, HSE06 edges for the channel, and dielectric-dependent PBE0 edges for the vibrating glass. The channel is two mirrored halves, whose backs are capped with hydrogen and face each other across a gap.", "check_against_measurements": {"summary": "Barriers for holes were compared with 18 photoemission values from three groups, mostly of simple oxides on GaN. A change of insulator within one group's values was 0.63 eV off, against 1.03 eV for predicting no change, but among the metal oxides alone it was hardly better than predicting no change. Barriers for electrons failed the same check (1.6 eV off, no better than no change), and oxynitrides, the interface's own dipole and the other properties are unchecked.", "properties": {"barrier for holes": {"bar": "missed, with an error in a change of 0.63 eV, where 0.5 was allowed and predicting no change gives 1.03", "least_change_taken_as_resolved": "0.65 eV"}}, "failed": {"barrier for electrons": "an error in a change of 1.63 eV, against a bar of 0.50 and 1.60 for predicting no change"}}, "known_limit": "Against 12 measured cases on GaN and SiC, ten of this method's conduction edges were within about 0.8 eV, as often high as low. MgO's was about 3 eV too low, and that of an oxide of Al and Ti 1.5 eV too high. So a change in the barrier for electrons between insulators was no better than predicting none.", "caveats": ["By our own rule, a cell is partly crystallised if its cations' strongest Bragg peak is over half a perfect crystal's. Glassy ones have 0.15 to 0.4 of it, and some lie between.", "The hybrid's gaps of these glasses can miss those of real films by about 2 eV either way. Silica's is 9.9 eV against a measured 8.9 (Afanas'ev and Stesmans, 2000), and MgO's barriers on GaN are 2.3 eV for holes and 0.1 for electrons, against a measured 1.2 and 2.8 (Supardan and colleagues, 2019)."], "quench_ps": 13.8, "partly_crystallised": false, "strongest_bragg_peak_of_the_cations": 0.197, "barriers_ev": {"electrons": 5.159, "holes": 0.458}, "r2scan_gap_at_one_k_point_ev": 0.451, "largest_force_left_ev_angstrom": 0.083, "structure_from_learned_potential": {"lattice_angstrom": [[9.567, 5.524, 0.0], [-9.567, 5.524, 0.0], [0.0, 0.0, 49.483]], "sites_fractional": [["Ga", 0.9997, 0.5045, 0.5658], ["Ga", 0.1633, 0.829, 0.5658], ["Ga", 0.9967, 0.9952, 0.5668], ["Ga", 0.166, 0.3333, 0.5656], ["Ga", 0.3357, 0.6689, 0.5696], ["Ga", 0.3286, 0.1679, 0.5668], ["Ga", 0.5043, 0.4982, 0.5695], ["Ga", 0.666, 0.8324, 0.5649], ["Ga", 0.4994, 0.0002, 0.5651], ["Ga", 0.6632, 0.3416, 0.5673], ["Ga", 0.8171, 0.6522, 0.566], ["Ga", 0.8281, 0.167, 0.5666], ["N", 0.1693, 0.6661, 0.554], ["N", 0.3303, 0.9995, 0.5557], ["N", 0.1604, 0.1619, 0.5533], ["N", 0.3347, 0.503, 0.555], ["N", 0.5001, 0.8352, 0.5541], ["N", 0.4941, 0.3304, 0.5537], ["N", 0.6601, 0.6662, 0.5525], ["N", 0.833, 0.0025, 0.5546], ["N", 0.6636, 0.1681, 0.5535], ["N", 0.8336, 0.4956, 0.5524], ["N", 0.9921, 0.8244, 0.5548], ["N", 0.9973, 0.334, 0.5556], ["Ga", 0.1678, 0.6662, 0.5145], ["Ga", 0.3331, 0.0006, 0.5146], ["Ga", 0.166, 0.166, 0.5142], ["Ga", 0.3349, 0.5015, 0.5155], ["Ga", 0.4995, 0.8327, 0.5144], ["Ga", 0.4996, 0.3339, 0.5147], ["Ga", 0.6651, 0.6655, 0.5139], ["Ga", 0.8336, 0.0006, 0.5145], ["Ga", 0.6665, 0.1675, 0.5143], ["Ga", 0.8331, 0.499, 0.5137], ["Ga", 0.9983, 0.8317, 0.5147], ["Ga", 0.9998, 0.3336, 0.5147], ["N", 0.0, 0.5, 0.5016], ["N", 0.1667, 0.8333, 0.5016], ["N", 0.0, 0.0, 0.5016], ["N", 0.1667, 0.3333, 0.5016], ["N", 0.3333, 0.6667, 0.5016], ["N", 0.3333, 0.1667, 0.5016], ["N", 0.5, 0.5, 0.5016], ["N", 0.6667, 0.8333, 0.5016], ["N", 0.5, 0.0, 0.5016], ["N", 0.6667, 0.3333, 0.5016], ["N", 0.8333, 0.6667, 0.5016], ["N", 0.8333, 0.1667, 0.5016], ["Ga", 0.0, 0.5, 0.462], ["Ga", 0.1667, 0.8333, 0.462], ["Ga", 0.0, 0.0, 0.462], ["Ga", 0.1667, 0.3333, 0.462], ["Ga", 0.3333, 0.6667, 0.462], ["Ga", 0.3333, 0.1667, 0.462], ["Ga", 0.5, 0.5, 0.462], ["Ga", 0.6667, 0.8333, 0.462], ["Ga", 0.5, 0.0, 0.462], ["Ga", 0.6667, 0.3333, 0.462], ["Ga", 0.8333, 0.6667, 0.462], ["Ga", 0.8333, 0.1667, 0.462], ["N", 0.1667, 0.6667, 0.4491], ["N", 0.3333, 1.0, 0.4491], ["N", 0.1667, 0.1667, 0.4491], ["N", 0.3333, 0.5, 0.4491], ["N", 0.5, 0.8333, 0.4491], ["N", 0.5, 0.3333, 0.4491], ["N", 0.6667, 0.6667, 0.4491], ["N", 0.8333, 1.0, 0.4491], ["N", 0.6667, 0.1667, 0.4491], ["N", 0.8333, 0.5, 0.4491], ["N", 0.0, 0.8333, 0.4491], ["N", 1.0, 0.3333, 0.4491], ["Ga", 0.1667, 0.6667, 0.4096], ["Ga", 0.3333, 1.0, 0.4096], ["Ga", 0.1667, 0.1667, 0.4096], ["Ga", 0.3333, 0.5, 0.4096], ["Ga", 0.5, 0.8333, 0.4096], ["Ga", 0.5, 0.3333, 0.4096], ["Ga", 0.6667, 0.6667, 0.4096], ["Ga", 0.8333, 1.0, 0.4096], ["Ga", 0.6667, 0.1667, 0.4096], ["Ga", 0.8333, 0.5, 0.4096], ["Ga", 0.0, 0.8333, 0.4096], ["Ga", 1.0, 0.3333, 0.4096], ["N", 0.0, 0.5, 0.3966], ["N", 0.1667, 0.8333, 0.3966], ["N", 0.0, 0.0, 0.3966], ["N", 0.1667, 0.3333, 0.3966], ["N", 0.3333, 0.6667, 0.3966], ["N", 0.3333, 0.1667, 0.3966], ["N", 0.5, 0.5, 0.3966], ["N", 0.6667, 0.8333, 0.3966], ["N", 0.5, 0.0, 0.3966], ["N", 0.6667, 0.3333, 0.3966], ["N", 0.8333, 0.6667, 0.3966], ["N", 0.8333, 0.1667, 0.3966], ["Ga", 0.0, 0.5, 0.3571], ["Ga", 0.1667, 0.8333, 0.3571], ["Ga", 0.0, 0.0, 0.3571], ["Ga", 0.1667, 0.3333, 0.3571], ["Ga", 0.3333, 0.6667, 0.3571], ["Ga", 0.3333, 0.1667, 0.3571], ["Ga", 0.5, 0.5, 0.3571], ["Ga", 0.6667, 0.8333, 0.3571], ["Ga", 0.5, 0.0, 0.3571], ["Ga", 0.6667, 0.3333, 0.3571], ["Ga", 0.8333, 0.6667, 0.3571], ["Ga", 0.8333, 0.1667, 0.3571], ["N", 0.1667, 0.6667, 0.3441], ["N", 0.3333, 1.0, 0.3441], ["N", 0.1667, 0.1667, 0.3441], ["N", 0.3333, 0.5, 0.3441], ["N", 0.5, 0.8333, 0.3441], ["N", 0.5, 0.3333, 0.3441], ["N", 0.6667, 0.6667, 0.3441], ["N", 0.8333, 1.0, 0.3441], ["N", 0.6667, 0.1667, 0.3441], ["N", 0.8333, 0.5, 0.3441], ["N", 0.0, 0.8333, 0.3441], ["N", 1.0, 0.3333, 0.3441], ["H", 0.3333, 1.0, 0.3235], ["H", 0.1667, 0.1667, 0.3235], ["H", 0.3333, 0.5, 0.3235], ["H", 0.5, 0.8333, 0.3235], ["H", 0.6667, 0.6667, 0.3235], ["H", 0.6667, 0.1667, 0.3235], ["H", 0.8333, 0.5, 0.3235], ["H", 0.0, 0.8333, 0.3235], ["H", 1.0, 0.3333, 0.3235], ["Ga", 0.9956, 0.4951, 0.9992], ["Ga", 0.1645, 0.8386, 0.9985], ["Ga", 0.9946, 0.9977, 0.9992], ["Ga", 0.1654, 0.3284, 0.9989], ["Ga", 0.328, 0.6556, 0.9984], ["Ga", 0.3352, 0.1663, 0.0001], ["Ga", 0.498, 0.4987, 0.0017], ["Ga", 0.6661, 0.8322, 0.0007], ["Ga", 0.4983, 0.9992, 0.0067], ["Ga", 0.6668, 0.334, 0.0003], ["Ga", 0.8323, 0.6703, 0.0008], ["Ga", 0.8327, 0.1647, 0.0017], ["N", 0.165, 0.6675, 0.0097], ["N", 0.3313, 0.9975, 0.0139], ["N", 0.1655, 0.1617, 0.0123], ["N", 0.3295, 0.4958, 0.0141], ["N", 0.4942, 0.8277, 0.0112], ["N", 0.5005, 0.3323, 0.0128], ["N", 0.663, 0.6647, 0.0138], ["N", 0.8291, 0.9988, 0.0142], ["N", 0.6643, 0.166, 0.0141], ["N", 0.8329, 0.5027, 0.0128], ["N", 0.0005, 0.8347, 0.0133], ["N", 0.0017, 0.3324, 0.0132], ["Ga", 0.1663, 0.667, 0.0513], ["Ga", 0.3312, 0.9995, 0.0534], ["Ga", 0.166, 0.166, 0.052], ["Ga", 0.3323, 0.4989, 0.0528], ["Ga", 0.4994, 0.8306, 0.0528], ["Ga", 0.5002, 0.3331, 0.0526], ["Ga", 0.6665, 0.6662, 0.0529], ["Ga", 0.8335, 0.0, 0.053], ["Ga", 0.668, 0.1681, 0.0536], ["Ga", 0.8338, 0.501, 0.0523], ["Ga", 0.0003, 0.834, 0.0524], ["Ga", 0.0014, 0.3338, 0.0524], ["N", 0.0, 0.5, 0.0654], ["N", 0.1667, 0.8333, 0.0654], ["N", 0.0, 0.0, 0.0654], ["N", 0.1667, 0.3333, 0.0654], ["N", 0.3333, 0.6667, 0.0654], ["N", 0.3333, 0.1667, 0.0654], ["N", 0.5, 0.5, 0.0654], ["N", 0.6667, 0.8333, 0.0654], ["N", 0.5, 0.0, 0.0654], ["N", 0.6667, 0.3333, 0.0654], ["N", 0.8333, 0.6667, 0.0654], ["N", 0.8333, 0.1667, 0.0654], ["Ga", 0.0, 0.5, 0.105], ["Ga", 0.1667, 0.8333, 0.105], ["Ga", 0.0, 0.0, 0.105], ["Ga", 0.1667, 0.3333, 0.105], ["Ga", 0.3333, 0.6667, 0.105], ["Ga", 0.3333, 0.1667, 0.105], ["Ga", 0.5, 0.5, 0.105], ["Ga", 0.6667, 0.8333, 0.105], ["Ga", 0.5, 0.0, 0.105], ["Ga", 0.6667, 0.3333, 0.105], ["Ga", 0.8333, 0.6667, 0.105], ["Ga", 0.8333, 0.1667, 0.105], ["N", 0.1667, 0.6667, 0.1179], ["N", 0.3333, 1.0, 0.1179], ["N", 0.1667, 0.1667, 0.1179], ["N", 0.3333, 0.5, 0.1179], ["N", 0.5, 0.8333, 0.1179], ["N", 0.5, 0.3333, 0.1179], ["N", 0.6667, 0.6667, 0.1179], ["N", 0.8333, 1.0, 0.1179], ["N", 0.6667, 0.1667, 0.1179], ["N", 0.8333, 0.5, 0.1179], ["N", 0.0, 0.8333, 0.1179], ["N", 1.0, 0.3333, 0.1179], ["Ga", 0.1667, 0.6667, 0.1575], ["Ga", 0.3333, 1.0, 0.1575], ["Ga", 0.1667, 0.1667, 0.1575], ["Ga", 0.3333, 0.5, 0.1575], ["Ga", 0.5, 0.8333, 0.1575], ["Ga", 0.5, 0.3333, 0.1575], ["Ga", 0.6667, 0.6667, 0.1575], ["Ga", 0.8333, 1.0, 0.1575], ["Ga", 0.6667, 0.1667, 0.1575], ["Ga", 0.8333, 0.5, 0.1575], ["Ga", 0.0, 0.8333, 0.1575], ["Ga", 1.0, 0.3333, 0.1575], ["N", 0.0, 0.5, 0.1704], ["N", 0.1667, 0.8333, 0.1704], ["N", 0.0, 0.0, 0.1704], ["N", 0.1667, 0.3333, 0.1704], ["N", 0.3333, 0.6667, 0.1704], ["N", 0.3333, 0.1667, 0.1704], ["N", 0.5, 0.5, 0.1704], ["N", 0.6667, 0.8333, 0.1704], ["N", 0.5, 0.0, 0.1704], ["N", 0.6667, 0.3333, 0.1704], ["N", 0.8333, 0.6667, 0.1704], ["N", 0.8333, 0.1667, 0.1704], ["Ga", 0.0, 0.5, 0.2099], ["Ga", 0.1667, 0.8333, 0.2099], ["Ga", 0.0, 0.0, 0.2099], ["Ga", 0.1667, 0.3333, 0.2099], ["Ga", 0.3333, 0.6667, 0.2099], ["Ga", 0.3333, 0.1667, 0.2099], ["Ga", 0.5, 0.5, 0.2099], ["Ga", 0.6667, 0.8333, 0.2099], ["Ga", 0.5, 0.0, 0.2099], ["Ga", 0.6667, 0.3333, 0.2099], ["Ga", 0.8333, 0.6667, 0.2099], ["Ga", 0.8333, 0.1667, 0.2099], ["N", 0.1667, 0.6667, 0.2229], ["N", 0.3333, 1.0, 0.2229], ["N", 0.1667, 0.1667, 0.2229], ["N", 0.3333, 0.5, 0.2229], ["N", 0.5, 0.8333, 0.2229], ["N", 0.5, 0.3333, 0.2229], ["N", 0.6667, 0.6667, 0.2229], ["N", 0.8333, 1.0, 0.2229], ["N", 0.6667, 0.1667, 0.2229], ["N", 0.8333, 0.5, 0.2229], ["N", 0.0, 0.8333, 0.2229], ["N", 1.0, 0.3333, 0.2229], ["H", 0.3333, 1.0, 0.2435], ["H", 0.1667, 0.1667, 0.2435], ["H", 0.3333, 0.5, 0.2435], ["H", 0.5, 0.8333, 0.2435], ["H", 0.6667, 0.6667, 0.2435], ["H", 0.6667, 0.1667, 0.2435], ["H", 0.8333, 0.5, 0.2435], ["H", 0.0, 0.8333, 0.2435], ["H", 1.0, 0.3333, 0.2435], ["N", 0.3221, 0.0398, 0.8706], ["O", 0.3689, 0.0173, 0.6987], ["Al", 0.4232, 0.6906, 0.7273], ["O", 0.8228, 0.8926, 0.818], ["P", 0.4654, 0.5211, 0.897], ["Al", 0.0717, 0.1523, 0.9406], ["N", 0.955, 0.9938, 0.9621], ["O", 0.0386, 0.176, 0.6583], ["O", 0.9599, 0.7324, 0.7354], ["O", 0.6216, 0.26, 0.6022], ["P", 0.2999, 0.3161, 0.6138], ["P", 0.5369, 0.7313, 0.8565], ["N", 0.4546, 0.8413, 0.7093], ["P", 0.001, 0.6851, 0.8904], ["P", 0.6548, 0.1556, 0.6148], ["O", 0.695, 0.3299, 0.9637], ["P", 0.8566, 0.598, 0.7465], ["O", 0.9582, 0.4517, 0.9628], ["O", 0.5419, 0.3038, 0.7187], ["P", 0.8222, 0.3199, 0.9532], ["O", 0.5739, 0.4367, 0.7973], ["O", 0.9837, 0.5476, 0.6031], ["P", 0.6398, 0.2943, 0.6632], ["N", 0.5961, 0.8888, 0.8552], ["O", 0.3603, 0.4849, 0.921], ["O", 0.2264, 0.3761, 0.6875], ["O", 0.614, 0.6918, 0.7977], ["N", 0.9055, 0.7193, 0.6204], ["O", 0.3812, 0.4238, 0.8743], ["P", 0.9992, 0.4343, 0.8603], ["Al", 0.7221, 0.5591, 0.6258], ["O", 0.1842, 0.0876, 0.9308], ["O", 0.2286, 0.3586, 0.8175], ["P", 0.3315, 0.4695, 0.9533], ["O", 0.003, 0.568, 0.8714], ["O", 0.3462, 0.0002, 0.9234], ["O", 0.3096, 0.1887, 0.6039], ["Al", 0.7847, 0.6633, 0.9065], ["O", 0.3222, 0.6001, 0.9618], ["O", 0.8131, 0.6587, 0.8151], ["O", 0.7174, 0.3219, 0.8036], ["Al", 0.8538, 0.192, 0.9022], ["O", 0.3538, 0.711, 0.6052], ["P", 0.1948, 0.7028, 0.6665], ["O", 0.3776, 0.1877, 0.7837], ["O", 0.8175, 0.1874, 0.9654], ["O", 0.5198, 0.6617, 0.7488], ["O", 0.7956, 0.4836, 0.7222], ["O", 0.2976, 0.3194, 0.6451], ["O", 0.5847, 0.8391, 0.645], ["O", 0.7196, 0.5841, 0.7593], ["O", 0.8337, 0.7181, 0.965], ["O", 0.7213, 0.2984, 0.6889], ["O", 0.0694, 0.6644, 0.6474], ["P", 0.1557, 0.4621, 0.6973], ["P", 0.8798, 0.0429, 0.8318], ["Al", 0.7552, 0.4999, 0.7936], ["O", 0.1589, 0.8101, 0.604], ["O", 0.7105, 0.2337, 0.7394], ["O", 0.8909, 0.304, 0.874], ["P", 0.3616, 0.8805, 0.6937], ["O", 0.9008, 0.0467, 0.861], ["Al", 0.521, 0.26, 0.8082], ["O", 0.5002, 0.2764, 0.8456], ["O", 0.719, 0.4321, 0.6476], ["O", 0.3951, 0.4004, 0.7594], ["O", 0.0081, 0.3001, 0.7903], ["O", 0.3738, 0.1425, 0.9645], ["P", 0.1802, 0.2406, 0.6688], ["O", 0.0061, 0.3902, 0.7016], ["O", 0.6844, 0.8313, 0.9638], ["P", 0.3191, 0.2438, 0.7628], ["O", 0.2857, 0.1667, 0.7363], ["N", 0.341, 0.837, 0.6586], ["O", 0.6772, 0.8042, 0.6016], ["O", 0.8139, 0.3022, 0.9231], ["Al", 0.8549, 0.2863, 0.8083], ["O", 0.963, 0.4269, 0.8305], ["P", 0.9675, 0.8923, 0.6296], ["O", 0.1453, 0.4538, 0.8641], ["P", 0.109, 0.2537, 0.7994], ["O", 0.8952, 0.7203, 0.8766], ["N", 0.195, 0.3246, 0.9605], ["O", 0.8063, 0.8144, 0.9227], ["P", 0.0328, 0.6874, 0.6173], ["N", 0.1516, 0.8003, 0.8958], ["O", 0.4695, 0.4848, 0.9644], ["Al", 0.2844, 0.4528, 0.8481], ["O", 0.5103, 0.6747, 0.8875], ["O", 0.4896, 0.244, 0.6678], ["O", 0.1971, 0.5644, 0.6696], ["O", 0.1764, 0.8949, 0.9622], ["O", 0.6875, 0.5198, 0.5916], ["O", 0.6905, 0.0377, 0.8984], ["P", 0.5692, 0.9765, 0.8784], ["O", 0.1656, 0.2116, 0.7747], ["P", 0.4509, 0.1206, 0.8509], ["P", 0.305, 0.9258, 0.8924], ["O", 0.5827, 0.1132, 0.8643], ["O", 0.4469, 0.0737, 0.8215], ["O", 0.2361, 0.1637, 0.6847], ["O", 0.8306, 0.8865, 0.6426], ["O", 0.4059, 0.6295, 0.8411], ["O", 0.6016, 0.5288, 0.9049], ["O", 0.1684, 0.3136, 0.6029], ["O", 0.8026, 0.1134, 0.8199], ["O", 0.8959, 0.5345, 0.7708], ["P", 0.6883, 0.3214, 0.7205], ["O", 0.6557, 0.6949, 0.8476], ["O", 0.2544, 0.554, 0.7193], ["O", 0.5267, 0.0047, 0.6082], ["O", 0.0298, 0.1155, 0.8163], ["N", 0.4193, 0.8791, 0.8907], ["O", 0.6593, 0.1779, 0.646], ["P", 0.6768, 0.7903, 0.6322], ["O", 0.0828, 0.9365, 0.6485], ["O", 0.4311, 0.4509, 0.6052], ["O", 0.9101, 0.6112, 0.9158], ["O", 0.9919, 0.9775, 0.6037], ["O", 0.6373, 0.6421, 0.6404], ["O", 0.1843, 0.7576, 0.6947], ["Al", 0.4419, 0.8386, 0.6285], ["P", 0.2648, 0.0296, 0.9453], ["P", 0.727, 0.7291, 0.8181], ["O", 0.7877, 0.1617, 0.6047], ["Al", 0.3763, 0.1785, 0.7043], ["O", 0.9915, 0.1863, 0.9154], ["P", 0.8247, 0.8456, 0.9532], ["Al", 0.5513, 0.5558, 0.7706]]}, "structure_after_r2scan": {"lattice_angstrom": [[9.567, 5.524, 0.0], [-9.567, 5.524, 0.0], [0.0, 0.0, 49.483]], "sites_fractional": [["Ga", 0.0036, 0.5081, 0.5664], ["Ga", 0.1671, 0.8323, 0.5662], ["Ga", 1.0, 0.9979, 0.5673], ["Ga", 0.169, 0.3357, 0.5661], ["Ga", 0.34, 0.6721, 0.5697], ["Ga", 0.3324, 0.1718, 0.5674], ["Ga", 0.5067, 0.5019, 0.569], ["Ga", 0.6695, 0.8349, 0.5652], ["Ga", 0.5034, 0.0036, 0.566], ["Ga", 0.6675, 0.3469, 0.568], ["Ga", 0.8214, 0.6555, 0.5664], ["Ga", 0.8312, 0.1701, 0.5668], ["N", 0.1731, 0.6694, 0.554], ["N", 0.3341, 0.0031, 0.5559], ["N", 0.1637, 0.1647, 0.5536], ["N", 0.3364, 0.5052, 0.5547], ["N", 0.5043, 0.839, 0.5542], ["N", 0.4983, 0.3341, 0.5538], ["N", 0.6635, 0.6687, 0.5526], ["N", 0.8366, 0.0054, 0.5547], ["N", 0.6664, 0.1709, 0.5537], ["N", 0.8378, 0.4987, 0.5524], ["N", 0.9953, 0.8271, 0.555], ["N", 0.0006, 0.337, 0.5557], ["Ga", 0.1682, 0.6665, 0.5147], ["Ga", 0.3338, 0.0012, 0.5149], ["Ga", 0.1664, 0.1664, 0.5145], ["Ga", 0.3348, 0.5018, 0.5155], ["Ga", 0.5, 0.8333, 0.5146], ["Ga", 0.5002, 0.3342, 0.5148], ["Ga", 0.6654, 0.6659, 0.514], ["Ga", 0.8341, 0.001, 0.5148], ["Ga", 0.6667, 0.1678, 0.5146], ["Ga", 0.8335, 0.4993, 0.5139], ["Ga", 0.9986, 0.8319, 0.515], ["Ga", 0.0002, 0.3341, 0.515], ["N", 0.0, 0.5, 0.5016], ["N", 0.1667, 0.8333, 0.5016], ["N", 0.0, 0.0, 0.5016], ["N", 0.1667, 0.3333, 0.5016], ["N", 0.3333, 0.6667, 0.5016], ["N", 0.3333, 0.1667, 0.5016], ["N", 0.5, 0.5, 0.5016], ["N", 0.6667, 0.8333, 0.5016], ["N", 0.5, 0.0, 0.5016], ["N", 0.6667, 0.3333, 0.5016], ["N", 0.8333, 0.6667, 0.5016], ["N", 0.8333, 0.1667, 0.5016], ["Ga", 0.0, 0.5, 0.462], ["Ga", 0.1667, 0.8333, 0.462], ["Ga", 0.0, 0.0, 0.462], ["Ga", 0.1667, 0.3333, 0.462], ["Ga", 0.3333, 0.6667, 0.462], ["Ga", 0.3333, 0.1667, 0.462], ["Ga", 0.5, 0.5, 0.462], ["Ga", 0.6667, 0.8333, 0.462], ["Ga", 0.5, 0.0, 0.462], ["Ga", 0.6667, 0.3333, 0.462], ["Ga", 0.8333, 0.6667, 0.462], ["Ga", 0.8333, 0.1667, 0.462], ["N", 0.1667, 0.6667, 0.4491], ["N", 0.3333, 1.0, 0.4491], ["N", 0.1667, 0.1667, 0.4491], ["N", 0.3333, 0.5, 0.4491], ["N", 0.5, 0.8333, 0.4491], ["N", 0.5, 0.3333, 0.4491], ["N", 0.6667, 0.6667, 0.4491], ["N", 0.8333, 1.0, 0.4491], ["N", 0.6667, 0.1667, 0.4491], ["N", 0.8333, 0.5, 0.4491], ["N", 0.0, 0.8333, 0.4491], ["N", 1.0, 0.3333, 0.4491], ["Ga", 0.1667, 0.6667, 0.4096], ["Ga", 0.3333, 1.0, 0.4096], ["Ga", 0.1667, 0.1667, 0.4096], ["Ga", 0.3333, 0.5, 0.4096], ["Ga", 0.5, 0.8333, 0.4096], ["Ga", 0.5, 0.3333, 0.4096], ["Ga", 0.6667, 0.6667, 0.4096], ["Ga", 0.8333, 1.0, 0.4096], ["Ga", 0.6667, 0.1667, 0.4096], ["Ga", 0.8333, 0.5, 0.4096], ["Ga", 0.0, 0.8333, 0.4096], ["Ga", 1.0, 0.3333, 0.4096], ["N", 0.0, 0.5, 0.3966], ["N", 0.1667, 0.8333, 0.3966], ["N", 0.0, 0.0, 0.3966], ["N", 0.1667, 0.3333, 0.3966], ["N", 0.3333, 0.6667, 0.3966], ["N", 0.3333, 0.1667, 0.3966], ["N", 0.5, 0.5, 0.3966], ["N", 0.6667, 0.8333, 0.3966], ["N", 0.5, 0.0, 0.3966], ["N", 0.6667, 0.3333, 0.3966], ["N", 0.8333, 0.6667, 0.3966], ["N", 0.8333, 0.1667, 0.3966], ["Ga", 0.0, 0.5, 0.3571], ["Ga", 0.1667, 0.8333, 0.3571], ["Ga", 0.0, 0.0, 0.3571], ["Ga", 0.1667, 0.3333, 0.3571], ["Ga", 0.3333, 0.6667, 0.3571], ["Ga", 0.3333, 0.1667, 0.3571], ["Ga", 0.5, 0.5, 0.3571], ["Ga", 0.6667, 0.8333, 0.3571], ["Ga", 0.5, 0.0, 0.3571], ["Ga", 0.6667, 0.3333, 0.3571], ["Ga", 0.8333, 0.6667, 0.3571], ["Ga", 0.8333, 0.1667, 0.3571], ["N", 0.1667, 0.6667, 0.3441], ["N", 0.3333, 1.0, 0.3441], ["N", 0.1667, 0.1667, 0.3441], ["N", 0.3333, 0.5, 0.3441], ["N", 0.5, 0.8333, 0.3441], ["N", 0.5, 0.3333, 0.3441], ["N", 0.6667, 0.6667, 0.3441], ["N", 0.8333, 1.0, 0.3441], ["N", 0.6667, 0.1667, 0.3441], ["N", 0.8333, 0.5, 0.3441], ["N", 0.0, 0.8333, 0.3441], ["N", 1.0, 0.3333, 0.3441], ["H", 0.3333, 1.0, 0.3235], ["H", 0.1667, 0.1667, 0.3235], ["H", 0.3333, 0.5, 0.3235], ["H", 0.5, 0.8333, 0.3235], ["H", 0.6667, 0.6667, 0.3235], ["H", 0.6667, 0.1667, 0.3235], ["H", 0.8333, 0.5, 0.3235], ["H", 0.0, 0.8333, 0.3235], ["H", 1.0, 0.3333, 0.3235], ["Ga", 0.9973, 0.4962, 0.9988], ["Ga", 0.1673, 0.8408, 0.9979], ["Ga", 0.9973, 0.9996, 0.9986], ["Ga", 0.169, 0.3308, 0.9981], ["Ga", 0.3301, 0.6569, 0.9981], ["Ga", 0.3372, 0.1674, 0.9999], ["Ga", 0.5001, 0.5001, 0.0013], ["Ga", 0.6689, 0.8338, 0.0001], ["Ga", 0.5006, 0.001, 0.006], ["Ga", 0.6687, 0.335, 0.9998], ["Ga", 0.8347, 0.672, 0.0004], ["Ga", 0.8352, 0.1661, 0.0014], ["N", 0.1669, 0.6689, 0.0096], ["N", 0.3334, 0.9988, 0.0139], ["N", 0.1678, 0.1638, 0.0121], ["N", 0.3318, 0.4973, 0.014], ["N", 0.4967, 0.8292, 0.0111], ["N", 0.5027, 0.3337, 0.0127], ["N", 0.6652, 0.6662, 0.0137], ["N", 0.8314, 0.0001, 0.0141], ["N", 0.6666, 0.1674, 0.014], ["N", 0.8347, 0.504, 0.0126], ["N", 0.0034, 0.8365, 0.0131], ["N", 0.0047, 0.3339, 0.013], ["Ga", 0.1665, 0.6672, 0.0509], ["Ga", 0.3314, 0.9996, 0.0531], ["Ga", 0.1661, 0.1663, 0.0517], ["Ga", 0.3323, 0.4988, 0.0525], ["Ga", 0.4996, 0.8308, 0.0524], ["Ga", 0.5005, 0.3334, 0.0523], ["Ga", 0.6667, 0.6663, 0.0526], ["Ga", 0.8337, 0.0002, 0.0527], ["Ga", 0.6681, 0.1682, 0.0533], ["Ga", 0.834, 0.5013, 0.052], ["Ga", 0.0007, 0.8343, 0.0521], ["Ga", 0.0019, 0.3339, 0.0521], ["N", 0.0, 0.5, 0.0654], ["N", 0.1667, 0.8333, 0.0654], ["N", 0.0, 0.0, 0.0654], ["N", 0.1667, 0.3333, 0.0654], ["N", 0.3333, 0.6667, 0.0654], ["N", 0.3333, 0.1667, 0.0654], ["N", 0.5, 0.5, 0.0654], ["N", 0.6667, 0.8333, 0.0654], ["N", 0.5, 0.0, 0.0654], ["N", 0.6667, 0.3333, 0.0654], ["N", 0.8333, 0.6667, 0.0654], ["N", 0.8333, 0.1667, 0.0654], ["Ga", 0.0, 0.5, 0.105], ["Ga", 0.1667, 0.8333, 0.105], ["Ga", 0.0, 0.0, 0.105], ["Ga", 0.1667, 0.3333, 0.105], ["Ga", 0.3333, 0.6667, 0.105], ["Ga", 0.3333, 0.1667, 0.105], ["Ga", 0.5, 0.5, 0.105], ["Ga", 0.6667, 0.8333, 0.105], ["Ga", 0.5, 0.0, 0.105], ["Ga", 0.6667, 0.3333, 0.105], ["Ga", 0.8333, 0.6667, 0.105], ["Ga", 0.8333, 0.1667, 0.105], ["N", 0.1667, 0.6667, 0.1179], ["N", 0.3333, 1.0, 0.1179], ["N", 0.1667, 0.1667, 0.1179], ["N", 0.3333, 0.5, 0.1179], ["N", 0.5, 0.8333, 0.1179], ["N", 0.5, 0.3333, 0.1179], ["N", 0.6667, 0.6667, 0.1179], ["N", 0.8333, 1.0, 0.1179], ["N", 0.6667, 0.1667, 0.1179], ["N", 0.8333, 0.5, 0.1179], ["N", 0.0, 0.8333, 0.1179], ["N", 1.0, 0.3333, 0.1179], ["Ga", 0.1667, 0.6667, 0.1575], ["Ga", 0.3333, 1.0, 0.1575], ["Ga", 0.1667, 0.1667, 0.1575], ["Ga", 0.3333, 0.5, 0.1575], ["Ga", 0.5, 0.8333, 0.1575], ["Ga", 0.5, 0.3333, 0.1575], ["Ga", 0.6667, 0.6667, 0.1575], ["Ga", 0.8333, 1.0, 0.1575], ["Ga", 0.6667, 0.1667, 0.1575], ["Ga", 0.8333, 0.5, 0.1575], ["Ga", 0.0, 0.8333, 0.1575], ["Ga", 1.0, 0.3333, 0.1575], ["N", 0.0, 0.5, 0.1704], ["N", 0.1667, 0.8333, 0.1704], ["N", 0.0, 0.0, 0.1704], ["N", 0.1667, 0.3333, 0.1704], ["N", 0.3333, 0.6667, 0.1704], ["N", 0.3333, 0.1667, 0.1704], ["N", 0.5, 0.5, 0.1704], ["N", 0.6667, 0.8333, 0.1704], ["N", 0.5, 0.0, 0.1704], ["N", 0.6667, 0.3333, 0.1704], ["N", 0.8333, 0.6667, 0.1704], ["N", 0.8333, 0.1667, 0.1704], ["Ga", 0.0, 0.5, 0.2099], ["Ga", 0.1667, 0.8333, 0.2099], ["Ga", 0.0, 0.0, 0.2099], ["Ga", 0.1667, 0.3333, 0.2099], ["Ga", 0.3333, 0.6667, 0.2099], ["Ga", 0.3333, 0.1667, 0.2099], ["Ga", 0.5, 0.5, 0.2099], ["Ga", 0.6667, 0.8333, 0.2099], ["Ga", 0.5, 0.0, 0.2099], ["Ga", 0.6667, 0.3333, 0.2099], ["Ga", 0.8333, 0.6667, 0.2099], ["Ga", 0.8333, 0.1667, 0.2099], ["N", 0.1667, 0.6667, 0.2229], ["N", 0.3333, 1.0, 0.2229], ["N", 0.1667, 0.1667, 0.2229], ["N", 0.3333, 0.5, 0.2229], ["N", 0.5, 0.8333, 0.2229], ["N", 0.5, 0.3333, 0.2229], ["N", 0.6667, 0.6667, 0.2229], ["N", 0.8333, 1.0, 0.2229], ["N", 0.6667, 0.1667, 0.2229], ["N", 0.8333, 0.5, 0.2229], ["N", 0.0, 0.8333, 0.2229], ["N", 1.0, 0.3333, 0.2229], ["H", 0.3333, 1.0, 0.2435], ["H", 0.1667, 0.1667, 0.2435], ["H", 0.3333, 0.5, 0.2435], ["H", 0.5, 0.8333, 0.2435], ["H", 0.6667, 0.6667, 0.2435], ["H", 0.6667, 0.1667, 0.2435], ["H", 0.8333, 0.5, 0.2435], ["H", 0.0, 0.8333, 0.2435], ["H", 1.0, 0.3333, 0.2435], ["N", 0.3394, 0.0616, 0.8706], ["O", 0.385, 0.0312, 0.6976], ["Al", 0.4461, 0.7125, 0.7282], ["O", 0.8414, 0.9111, 0.8203], ["P", 0.4747, 0.5324, 0.8959], ["Al", 0.0768, 0.1561, 0.9397], ["N", 0.9592, 0.9975, 0.9616], ["O", 0.0588, 0.1917, 0.6593], ["O", 0.9766, 0.7484, 0.735], ["O", 0.6274, 0.2659, 0.6027], ["P", 0.3115, 0.3289, 0.6142], ["P", 0.5491, 0.7441, 0.8558], ["N", 0.4739, 0.8583, 0.7092], ["P", 0.0147, 0.7022, 0.8886], ["P", 0.6628, 0.1633, 0.6153], ["O", 0.6983, 0.3298, 0.9635], ["P", 0.8767, 0.6152, 0.7468], ["O", 0.9612, 0.453, 0.9628], ["O", 0.5662, 0.311, 0.7202], ["P", 0.8261, 0.3206, 0.9528], ["O", 0.5893, 0.4589, 0.7979], ["O", 0.9943, 0.5541, 0.6035], ["P", 0.6605, 0.309, 0.6641], ["N", 0.6096, 0.9016, 0.8544], ["O", 0.3708, 0.4942, 0.9206], ["O", 0.249, 0.3918, 0.6884], ["O", 0.6358, 0.716, 0.7978], ["N", 0.9204, 0.7285, 0.6208], ["O", 0.3881, 0.4351, 0.8734], ["P", 0.0112, 0.4514, 0.8591], ["Al", 0.7371, 0.5688, 0.6265], ["O", 0.1887, 0.0901, 0.9309], ["O", 0.2424, 0.3762, 0.816], ["P", 0.3388, 0.4749, 0.9526], ["O", 0.0233, 0.5916, 0.8689], ["O", 0.3582, 0.0116, 0.9232], ["O", 0.3212, 0.2014, 0.6043], ["Al", 0.7952, 0.6726, 0.9044], ["O", 0.3276, 0.6037, 0.9617], ["O", 0.8308, 0.6777, 0.8155], ["O", 0.7295, 0.339, 0.8021], ["Al", 0.8655, 0.203, 0.9002], ["O", 0.368, 0.7176, 0.605], ["P", 0.2095, 0.7127, 0.6673], ["O", 0.3938, 0.2095, 0.7835], ["O", 0.8216, 0.1886, 0.9653], ["O", 0.543, 0.6836, 0.7492], ["O", 0.8174, 0.4985, 0.7227], ["O", 0.3151, 0.3366, 0.6452], ["O", 0.6019, 0.8521, 0.6441], ["O", 0.7377, 0.5978, 0.7596], ["O", 0.8397, 0.722, 0.9649], ["O", 0.7451, 0.3129, 0.6891], ["O", 0.085, 0.6724, 0.6475], ["P", 0.1773, 0.4757, 0.699], ["P", 0.8948, 0.0662, 0.831], ["Al", 0.7707, 0.5194, 0.7935], ["O", 0.1718, 0.815, 0.604], ["O", 0.7453, 0.2513, 0.7398], ["O", 0.903, 0.329, 0.8747], ["P", 0.379, 0.8946, 0.6938], ["O", 0.9196, 0.0855, 0.86], ["Al", 0.5369, 0.2805, 0.8081], ["O", 0.5209, 0.2966, 0.8458], ["O", 0.7407, 0.4434, 0.6476], ["O", 0.4136, 0.4219, 0.7588], ["O", 0.0224, 0.3187, 0.7885], ["O", 0.3783, 0.1468, 0.9647], ["P", 0.2004, 0.2561, 0.6697], ["O", 0.029, 0.4002, 0.7045], ["O", 0.6888, 0.8328, 0.9634], ["P", 0.3369, 0.2654, 0.7623], ["O", 0.3067, 0.1882, 0.7358], ["N", 0.3548, 0.845, 0.6586], ["O", 0.6988, 0.816, 0.6014], ["O", 0.8192, 0.305, 0.9229], ["Al", 0.8668, 0.3025, 0.806], ["O", 0.9708, 0.4376, 0.8295], ["P", 0.9841, 0.902, 0.6301], ["O", 0.1556, 0.4666, 0.8626], ["P", 0.1227, 0.2721, 0.7979], ["O", 0.9079, 0.7376, 0.8752], ["N", 0.2021, 0.3291, 0.9599], ["O", 0.8122, 0.8182, 0.9223], ["P", 0.046, 0.6942, 0.6178], ["N", 0.1629, 0.8204, 0.8951], ["O", 0.4762, 0.4904, 0.9642], ["Al", 0.2956, 0.468, 0.8467], ["O", 0.5181, 0.686, 0.887], ["O", 0.5125, 0.266, 0.6693], ["O", 0.2076, 0.5729, 0.6707], ["O", 0.1852, 0.8988, 0.9618], ["O", 0.6987, 0.526, 0.5924], ["O", 0.7017, 0.0495, 0.8974], ["P", 0.5814, 0.9897, 0.8771], ["O", 0.1817, 0.2315, 0.7733], ["P", 0.4674, 0.1396, 0.8504], ["P", 0.3182, 0.9422, 0.8912], ["O", 0.5973, 0.1272, 0.8632], ["O", 0.459, 0.0935, 0.821], ["O", 0.259, 0.1794, 0.6845], ["O", 0.8471, 0.8964, 0.6429], ["O", 0.4193, 0.6435, 0.84], ["O", 0.6109, 0.5394, 0.9036], ["O", 0.1782, 0.3236, 0.6033], ["O", 0.8144, 0.1293, 0.8175], ["O", 0.9173, 0.5553, 0.7715], ["P", 0.7151, 0.3355, 0.7215], ["O", 0.6677, 0.7065, 0.8477], ["O", 0.28, 0.5723, 0.7198], ["O", 0.5358, 0.0115, 0.6084], ["O", 0.0429, 0.1337, 0.8147], ["N", 0.4309, 0.8943, 0.8893], ["O", 0.6697, 0.1862, 0.6465], ["P", 0.6939, 0.8014, 0.6321], ["O", 0.0998, 0.9456, 0.6488], ["O", 0.4408, 0.4637, 0.6048], ["O", 0.9218, 0.6223, 0.9136], ["O", 0.0094, 0.9864, 0.604], ["O", 0.6517, 0.6526, 0.6404], ["O", 0.2, 0.7709, 0.6951], ["Al", 0.4535, 0.8445, 0.6287], ["P", 0.2723, 0.0346, 0.9448], ["P", 0.7448, 0.7481, 0.8187], ["O", 0.7958, 0.1708, 0.6048], ["Al", 0.3993, 0.195, 0.7047], ["O", 0.9978, 0.194, 0.9152], ["P", 0.8293, 0.8481, 0.9527], ["Al", 0.5702, 0.5757, 0.7712]]}, "definitions": "The barrier for holes is the channel's valence edge less the insulator's, and that for electrons is the insulator's conduction edge less the channel's. By our own rule, the glass's valence edge passes over one filled level for every 20 anions, which in oxides usually puts it 0.2 to 0.7 eV under the highest, and with nitrogen can put it further. Its conduction edge passes over up to as many empty levels that are spread over fewer than ten atoms.", "run_times": ["r²SCAN and HSE06 on the channel's crystal (4 atoms): 11 s on 16 vCPUs (Intel Xeon).", "melt, quench and vibrations of the glass with PET-MAD, 6 runs (115 atoms): 2,395 to 2,851 s each on 4 vCPUs (AMD EPYC).", "r²SCAN relaxation of the glass in the DFT code, 5 runs (115 atoms): 349 to 838 s each on 16 vCPUs (Intel Xeon).", "levels of the glass in the DFT code, once with HSE06 and twice with dielectric-dependent PBE0, 5 runs (115 atoms): 348 to 466 s each on 16 vCPUs (Intel Xeon).", "r²SCAN relaxation of the glass in the DFT code, with no result: 1,314 s on 16 vCPUs (Intel Xeon).", "melt and quench of the insulator on the channel with PET-MAD, 10 runs (297 atoms): 1,341 to 1,916 s each on 16 vCPUs (AMD EPYC).", "r²SCAN relaxation of the stack in the DFT code, 10 runs (387 atoms): 606 to 2,445 s each on 16 vCPUs (Intel Xeon)."]}